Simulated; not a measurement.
{"material": "amorphous Zr₀.₆Al₀.₄O₁.₁N₀.₄₇ on 4H-SiC", "family": "amorphous insulators on GaN and silicon carbide", "design": {"channel": "4H-SiC", "host": "Zr", "guest": "Al", "share": 0.4, "nitrogen": 0.3}, "what": "band alignment of amorphous Zr₀.₆Al₀.₄O₁.₁N₀.₄₇ on 4H-SiC(0001)", "method": "The line-up is the mean of 10 stacks in r²SCAN, and the insulator's edges are the median of 6 vibrating cells in dielectric-dependent PBE0. All were quenched with the learned potential PET-MAD. The channel's edges are HSE06's, with spin–orbit coupling. The code is our DFT code, but for the channel's lattice and spin–orbit shift and the permittivity, which are VASP's. The interfaces are abrupt, with no interlayer. A stack has a gap if r²SCAN gives it over 0.3 eV at its one k-point. The others are averaged in, and the barriers are unsound if they are the majority. The optical permittivity is from r²SCAN in VASP.", "check_against_measurements": {"summary": "Barriers for holes were compared with 18 photoemission values from three groups, mostly of simple oxides on GaN. A change of insulator within one group's values was 0.63 eV off, against 1.03 eV for predicting no change, but among the metal oxides alone it was hardly better than predicting no change. Barriers for electrons failed the same check (1.6 eV off, no better than no change), and oxynitrides, the interface's own dipole and the other properties are unchecked.", "properties": {"barrier for holes": {"bar": "missed, with an error in a change of 0.63 eV, where 0.5 was allowed and predicting no change gives 1.03", "least_change_taken_as_resolved": "0.65 eV"}}, "failed": {"barrier for electrons": "an error in a change of 1.63 eV, against a bar of 0.50 and 1.60 for predicting no change"}}, "known_limit": "Against 12 measured cases on GaN and SiC, ten of this method's conduction edges were within about 0.8 eV, as often high as low. MgO's was about 3 eV too low, and that of an oxide of Al and Ti 1.5 eV too high. So a change in the barrier for electrons between insulators was no better than predicting none.", "caveats": ["By our own rule, a cell is partly crystallised if its cations' strongest Bragg peak is over half a perfect crystal's. Glassy ones have 0.15 to 0.4 of it, and some lie between.", "The hybrid's gaps of these glasses can miss those of real films by about 2 eV either way. Silica's is 9.9 eV against a measured 8.9 (Afanas'ev and Stesmans, 2000), and MgO's barriers on GaN are 2.3 eV for holes and 0.1 for electrons, against a measured 1.2 and 2.8 (Supardan and colleagues, 2019)."], "percent_of_stacks_with_a_gap": 100.0, "channel_gap_ev": 3.137, "values": {"electron_barrier_ev": -0.224, "hole_barrier_ev": 1.158, "insulator_gap_ev": 4.07, "density_g_cm3": 4.588, "optical_permittivity": 4.735}, "standard_errors_of_sampling": {"electron_barrier_ev": 0.101, "hole_barrier_ev": 0.056, "insulator_gap_ev": 0.107, "density_g_cm3": 0.045, "optical_permittivity": 0.067}, "partly_crystallised_but_counted_with_the_rest": {"stacks": "1 of 10", "cells_of_the_glass": "0 of 6"}, "definitions": "The barrier for holes is the channel's valence edge less the insulator's, and that for electrons is the insulator's conduction edge less the channel's. By our own rule, the glass's valence edge passes over one filled level for every 20 anions, which in oxides usually puts it 0.2 to 0.7 eV under the highest, and with nitrogen can put it further. Its conduction edge passes over up to as many empty levels that are spread over fewer than ten atoms.", "run_times": ["r²SCAN and HSE06 on the channel's crystal in our DFT code (8 atoms): 8 s on 16 vCPUs (Intel Xeon).", "melt, quench and vibrations of the glass with PET-MAD, 6 runs (110 atoms): 2,442 to 2,514 s each on 4 vCPUs (AMD EPYC).", "r²SCAN relaxation of the glass in our DFT code, 6 runs (110 atoms): 165 to 437 s each on 16 vCPUs (AMD EPYC).", "levels of the glass in our DFT code, once with HSE06 and twice with dielectric-dependent PBE0, 6 runs (110 atoms): 210 to 384 s each on 16 vCPUs (AMD EPYC, Intel Xeon).", "melt and quench of the insulator on the channel with PET-MAD, 10 runs (281 atoms): 1,113 to 1,869 s each on 16 vCPUs (AMD EPYC).", "r²SCAN relaxation of the stack in our DFT code, 10 runs (377 atoms): 162 to 458 s each on 16 vCPUs (Intel Xeon)."]}